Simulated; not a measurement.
{"formula": "LaPO4", "space_group": "P2_1/c", "property": "the gap in a hybrid made for molecules, with unscreened exchange at long range", "method": {"name": "a long-range corrected hybrid, starting from the crystal as relaxed in r²SCAN", "program": "dft", "settings": {"hybrid": "CAM-B3LYP"}, "run_in": "CAM-B3LYP", "as_run": ["The DFT code calculated the crystal as relaxed in r²SCAN, with no atom moved, in CAM-B3LYP, which has 19% exact exchange at short range and 65% at long range, with parameters fitted to molecules."], "in_general": "CAM-B3LYP (Yanai et al., 2004) and LC-ωPBE (Vydrov and Scuseria, 2006) lack a crystal's screening. Spin–orbit coupling and zero-point motion are left out. Allowing for those, in our tests CAM-B3LYP's gaps were 1 to 3 eV too wide in semiconductors and main-group oxides, and LC-ωPBE's 4 to 5, reaching 5 and 7 with partly filled d shells. CAM-B3LYP was within about 1 eV in alkali halides and alkaline-earth fluorides. The DFT code gives the levels and the moments. Our own scripts find the band edges, taking levels between the k-mesh's points from a like hybrid of shorter range."}, "notes": ["The DFT code calculated the crystal as relaxed in r²SCAN, with no atom moved, in CAM-B3LYP, which has 19% exact exchange at short range and 65% at long range, with parameters fitted to molecules."], "values": {"band_gap_by_CAM-B3LYP_in_eV": 10.88}, "structure": {"cell": {"a": 6.511, "b": 7.098, "c": 8.299, "beta": 126.42}, "sites": [["La", "4e", 0.1818, 0.16, 0.2826], ["P", "4e", 0.3078, 0.6637, 0.1953], ["O", "4e", 0.1172, 0.6694, 0.6194], ["O", "4e", 0.1959, 0.5078, 0.2507], ["O", "4e", 0.3292, 0.6074, 0.0264], ["O", "4e", 0.4187, 0.215, 0.1291]], "relaxed_in": "r²SCAN", "starting_structure": "a measured one from the Crystallography Open Database"}, "notes_on_the_results": {"notes": ["Band gap (CAM-B3LYP): 10.88 eV, indirect, from the zone-boundary point k = (0.5, 0, 0) to Γ. The least direct gap is 11.00 eV, at Γ. r²SCAN's own gap is 5.37 eV, from the zone-boundary point k = (0.5, 0, 0) to a point near k = (0.32, 0, −0.37), and its least direct gap is 5.39 eV. Here k is in the reciprocal axes of the conventional cell."]}, "run_times": {"this_calculation": ["CAM-B3LYP single point (24 atoms, 3×3×3 k-mesh): 2.5 min on 16 vCPUs (AMD EPYC).", "The DFT code, double-range-separated hybrid single point with band energies (24 atoms, 3×3×3 k-mesh, bands at 8 k-points): 3.9 min on 16 vCPUs (Intel Xeon).", "Together these used 1.7 vCPU-hours."]}}